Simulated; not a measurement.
{"material": "R-3m HgIn(11-20) on Pm-3m NbO(100)", "family": "joints between two conductors", "design": {"substrate": "NbO", "film": "HgIn", "fit": 1}, "method": "One abrupt interface between two stoichiometric slabs in vacuum, at 0 K, with the film strained to the substrate. Indices are on the axes of each space group's standard setting. Each crystal was relaxed beforehand in r²SCAN+rVV10 in VASP. The learned potential PET-MAD ranked its faces and endings, and with D3 chose the arrangement, and but for magnetic metals and some other magnets set the film's thinning and inner displacements and each slab's far face, which DFT holds as they are. r²SCAN+rVV10 in our DFT code (PAW, 480 eV, dipole correction) relaxed up to 6 Å on each side of the interface, and the same atoms of each slab alone, for up to three pairs of endings. The values are those of the pair with the highest work of separation less the cost of its two cuts, which is the potential's less what the bare slabs gain in DFT.", "check_against_measurements": {"summary": "The works were compared with published values for 30 pairs. The 6 pairs of solid elements, whose values rest on estimated surface energies, were 0.27 J/m² off (root mean square), but the 24 of a metal on a carbide, nitride or boride, mostly measured as liquid drops and then raised by 28% (the median by which the solid metals' calculated surface energies exceed their liquids' measured surface tensions), were 1.3 J/m² too high on average, and their differences hardly beat predicting none (1.15 against 1.26 J/m²). The work functions of 41 faces, nearly all of elements, were 0.31 eV off, and 0.11 eV too low on average. Works between other compounds, and the distance, are unchecked. About a fifth of the library was added after this comparison: most of its magnets, ordered alloys and semimetals, every crystal of over 24 atoms, and those with Pr, Nd or a noble gas.", "properties": {"work of separation": {"bar": "missed, with an error in a change of 1.18 J/m², against a bar of 0.45 and 1.44 for predicting no change", "least_change_taken_as_resolved": "1.45 J/m²"}, "contact potential": {"bar": "missed, with an error in a change of 0.41 eV, against a bar of 0.30 and 0.82 for predicting no change", "least_change_taken_as_resolved": "0.45 eV"}}}, "warnings": ["Nothing tests how far the two crystals would react in time, or whether this interface could be grown. Other faces, endings or oxygen contents can give very different values."], "caution": "Some of these results are doubtful; see the notes after them.", "substrate": {"formula": "NbO", "space_group": "Pm-3m", "lattice_lengths_A": [4.208, 4.208, 4.208], "face": "(100)", "cells_in_the_ending": 1, "outer_planes_before_relaxing": "Nb₂O, NbO₂ at 2.1 Å", "on_the_relaxed_bare_face": "each element's outermost atom lies at a depth of 0.0 Å for O and 0.3 Å for Nb", "bare_work_function_eV": 3.44}, "film": {"formula": "HgIn", "space_group": "R-3m", "lattice_lengths_A": [3.67, 3.67, 12.975], "face": "(11-20)", "cells_in_the_ending": 1, "outer_planes_before_relaxing": "HgIn, HgIn at 1.8 Å", "on_the_relaxed_bare_face": "each element's outermost atom lies at a depth of 0.0 Å for Hg and 0.3 Å for In", "note": "The lattice lengths are the unstrained crystal's, and the bare levels the strained film's.", "bare_work_function_eV": 4.05}, "fit": "2 cells of HgIn(11-20) on 3 of NbO(100), with [2-201] along [011], in 53.1 Å² and 82 atoms; the film is strained by −0.7% and −2.7% in the plane and +2.9% along its normal", "values": {"work_of_separation_J_per_m2": 2.44, "shortest_distance_across_A": 2.84, "contact_potential_eV": 0.61}, "standard_errors": {}, "definitions": {"work_of_separation_J_per_m2": "The energy to part the interface into two relaxed slabs, with the film still strained.", "shortest_distance_across_A": "The shortest distance between an atom of the substrate and one of the film.", "contact_potential_eV": "The film's work function less the substrate's, on the bare faces that join."}, "search": ["the learned potential PET-MAD, with D3's dispersion, relaxed 32 placings of 2 pairs of endings, and has a work of separation of 2.26 J/m² for this one", "NbO ends, before relaxing and in one cell of its face, in Nb₂O, NbO₂ at 2.1 Å", "HgIn ends, before relaxing and in one cell of its face, in HgIn, HgIn at 1.8 Å"], "other_endings": ["in the same DFT with NbO ending in NbO₂, Nb₂O at 2.1 Å, which ranks 1.58 J/m² behind: contact potential +1.02 eV and work of separation 0.92 J/m², with a bare work function of 3.03 eV for NbO and Hg–Nb nearest across (its joined cell's furthest atom, of Hg, moved 2.08 Å; less sure, for a rearranged joined cell, a rearranged bare slab and a slab that may have changed form)"], "bonding": "shortest distance across 2.84 Å (In–O, the film's atom first); contacts within 1.17 times their covalent radii and 0.7 Å of both atoms' shortest: Hg–Nb 22.6 per nm² at 2.95–3.45 Å, In–Nb 22.6 per nm² at 2.96–3.40 Å", "structure": {"cell_A": [[4.208, 4.208, 0.0], [-8.417, 4.208, 0.0], [0.0, 0.0, 38.4]], "symbols": "Nb O O Nb Nb O Nb O O Nb Nb O Nb O O Nb Nb O Nb O O Nb Nb O Nb O O Nb Nb O Nb O O Nb Nb O Nb O O Nb Nb O Nb O O Nb Nb O Nb O O Nb Nb O Hg In Hg In Hg In Hg In Hg In Hg In Hg In Hg In Hg In Hg In Hg In Hg In Hg In Hg In", "substrate_atoms": 54, "positions_from_the_learned_potential_A": [[-2.11, 6.32, 7.36], [-2.11, 4.21, 7.23], [-4.22, 6.32, 7.23], [-4.21, 6.32, 9.25], [-2.11, 4.2, 9.26], [-4.21, 4.21, 9.42], [-2.11, 6.32, 11.52], [-2.12, 4.22, 11.45], [-4.21, 6.32, 11.45], [-4.13, 6.32, 13.55], [-2.1, 4.28, 13.55], [-4.21, 4.21, 13.57], [-2.11, 6.31, 15.61], [-2.11, 4.21, 15.68], [-4.22, 6.32, 15.66], [-4.24, 6.29, 17.78], [-2.12, 4.15, 17.82], [-4.21, 4.2, 17.58], [2.1, 2.12, 7.36], [-6.32, 4.21, 7.23], [-0.01, 2.11, 7.23], [-0.0, 2.11, 9.25], [-6.32, 4.2, 9.26], [-0.0, 0.01, 9.42], [2.1, 2.11, 11.52], [-6.32, 4.22, 11.45], [-0.01, 2.11, 11.45], [-0.0, 2.11, 13.54], [-6.32, 4.13, 13.55], [-0.0, 0.01, 13.58], [2.09, 2.12, 15.79], [-6.33, 4.22, 15.65], [-0.0, 2.11, 15.67], [-0.0, 2.12, 17.79], [-6.3, 4.27, 17.76], [-4.2, 8.41, 17.64], [-2.11, 2.12, 7.36], [2.1, 4.21, 7.23], [-4.22, 2.11, 7.23], [-4.21, 2.11, 9.25], [2.1, 4.2, 9.26], [-0.0, 4.21, 9.42], [-2.11, 2.11, 11.52], [2.09, 4.22, 11.45], [-4.21, 2.11, 11.45], [-0.07, 6.31, 13.55], [2.1, 4.21, 13.54], [-0.0, 4.21, 13.58], [-2.1, 2.11, 15.77], [2.1, 4.21, 15.66], [-4.21, 2.11, 15.66], [-4.14, 2.11, 17.77], [2.09, 4.22, 17.78], [-0.02, 4.22, 17.61], [-7.09, 4.69, 31.17], [-4.98, 6.78, 30.97], [-2.88, 5.73, 29.21], [-4.99, 3.63, 29.17], [-7.1, 4.67, 27.34], [-4.99, 6.77, 27.34], [-2.89, 5.72, 25.51], [-4.99, 3.62, 25.51], [-8.01, 4.42, 23.29], [-4.43, 5.61, 23.03], [-4.06, 4.27, 20.51], [-1.39, 6.94, 22.66], [-2.06, 6.37, 19.85], [-6.29, 6.32, 19.88], [-2.88, 2.58, 31.17], [-0.77, 4.68, 30.97], [1.33, 3.62, 29.21], [-0.78, 1.52, 29.17], [-2.89, 2.56, 27.34], [-0.78, 4.67, 27.34], [1.32, 3.62, 25.51], [-0.78, 1.51, 25.51], [-2.59, 1.91, 22.91], [-0.96, 4.18, 23.61], [1.61, 2.94, 22.61], [-8.37, 4.19, 20.45], [-0.15, 4.16, 20.5], [-2.16, 2.04, 19.99]], "relaxed_positions_A": [[-2.11, 6.32, 7.36], [-2.11, 4.21, 7.23], [-4.22, 6.32, 7.23], [-4.21, 6.32, 9.25], [-2.11, 4.2, 9.26], [-4.21, 4.21, 9.42], [-2.11, 6.32, 11.52], [-2.12, 4.22, 11.45], [-4.21, 6.32, 11.45], [-4.22, 6.32, 13.54], [-2.11, 4.21, 13.54], [-4.21, 4.21, 13.61], [-2.11, 6.31, 15.67], [-2.1, 4.21, 15.65], [-4.21, 6.32, 15.65], [-4.21, 6.3, 17.73], [-2.11, 4.2, 17.74], [-4.2, 4.21, 17.45], [2.1, 2.12, 7.36], [-6.32, 4.21, 7.23], [-0.01, 2.11, 7.23], [-0.0, 2.11, 9.25], [-6.32, 4.2, 9.26], [-0.0, 0.01, 9.42], [2.1, 2.11, 11.52], [-6.32, 4.22, 11.45], [-0.01, 2.11, 11.45], [-0.01, 2.11, 13.55], [-6.32, 4.21, 13.54], [-0.01, 0.01, 13.61], [2.09, 2.11, 15.67], [-6.32, 4.21, 15.64], [-0.01, 2.11, 15.66], [-0.01, 2.13, 17.76], [-6.3, 4.23, 17.72], [-4.21, 8.42, 17.53], [-2.11, 2.12, 7.36], [2.1, 4.21, 7.23], [-4.22, 2.11, 7.23], [-4.21, 2.11, 9.25], [2.1, 4.2, 9.26], [-0.0, 4.21, 9.42], [-2.11, 2.11, 11.52], [2.09, 4.22, 11.45], [-4.21, 2.11, 11.45], [-0.0, 6.32, 13.54], [2.1, 4.22, 13.54], [-0.01, 4.21, 13.61], [-2.11, 2.11, 15.66], [2.1, 4.21, 15.65], [-4.21, 2.11, 15.65], [-4.2, 2.11, 17.74], [2.09, 4.21, 17.74], [-0.02, 4.22, 17.48], [-7.14, 4.66, 31.12], [-5.03, 6.75, 30.92], [-2.93, 5.7, 29.16], [-5.03, 3.6, 29.12], [-7.14, 4.64, 27.3], [-5.04, 6.74, 27.3], [-2.94, 5.69, 25.47], [-5.04, 3.59, 25.47], [-7.99, 4.39, 23.28], [-4.39, 5.56, 22.94], [-4.13, 4.22, 20.37], [-1.41, 6.9, 22.58], [-2.09, 6.34, 19.81], [-6.28, 6.31, 19.85], [-2.93, 2.55, 31.12], [-0.82, 4.65, 30.92], [1.28, 3.6, 29.16], [-0.83, 1.49, 29.12], [-2.93, 2.54, 27.3], [-0.83, 4.64, 27.3], [1.27, 3.59, 25.47], [-0.83, 1.48, 25.47], [-2.58, 1.84, 22.85], [-0.97, 4.13, 23.53], [1.63, 2.93, 22.58], [-8.38, 4.22, 20.37], [-0.09, 4.18, 20.41], [-2.16, 2.08, 19.92]], "largest_force_eV_per_A": 0.073}, "notes_on_the_results": {"warnings": ["The joined cell has rearranged, moving an atom of Hg in HgIn by 3.0 Å, and another search could end elsewhere.", "Alone, the slab of HgIn has rearranged, moving an atom of Hg by 3.5 Å. Its bare levels are that slab's, and the work is measured against it.", "In the joined cell, through much of the slab of HgIn, some distances between neighbours have changed by about 0.7 Å beyond any strain, so it may no longer have the structure that is named."]}, "run_times": ["structure search with the learned potential PET-MAD and D3 (82 atoms): 225 s on 16 vCPUs (AMD EPYC).", "r²SCAN+rVV10 relaxation of a slab in our DFT code, 5 runs (28 to 82 atoms): 58 to 512 s each on 16 vCPUs (AMD EPYC).", "r²SCAN+rVV10 single point of a slab in our DFT code, 5 runs (28 to 82 atoms): 34 to 152 s each on 16 vCPUs (AMD EPYC, Intel Xeon)."]}